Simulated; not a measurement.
{"formula": "LaAgOTe", "space_group": "P4/nmm", "property": "lattice thermal conductivity", "of": {"temperature_K": 600}, "method": {"name": "the phonons' Boltzmann equation with three-phonon, four-phonon and isotope scattering, and wave-like tunnelling between branches, on forces from r²SCAN", "program": "The DFT code, phono3py 4.13 and FourPhonon 1.3, with our own scripts for the force constants", "known_error": "In our tests near 300 K, some in PBEsol, crystals that were too anharmonic for this method or had imaginary modes came out at 0.3 to 4 times the measured value."}, "notes": ["The crystal is taken as perfectly ordered, and any mixing of its elements on one kind of site, as in a solid solution, would usually lower the conductivity, and greatly if their masses differ widely.", "Wavevectors q are in the reciprocal axes of the conventional cell.", "The values leave out spin–orbit coupling.", "The remaining notes are on the crystal's structure and ground state.", "r²SCAN puts Cu's and Ag's filled d levels too high, so such a compound's gap is typically 0.6 to 1.1 eV too narrow, and can close.", "With spin–orbit coupling a gap in r²SCAN is usually too narrow, so it needn't be nearer the real one than the gap without."], "caution": "Some of these results are doubtful; see the notes after them.", "values": {"conductivity_W_per_m_K": null}, "structure": {"origin_choice": 2, "cell": {"a": 4.236, "c": 9.983}, "sites": [["Ag", "2a", 0.75, 0.25, 0], ["La", "2c", 0.25, 0.25, 0.3838], ["O", "2b", 0.75, 0.25, 0.5], ["Te", "2c", 0.25, 0.25, 0.802]], "relaxed_in": "r²SCAN", "starting_structure": "a calculated one, made by putting other elements into a structure from the Materials Project or the Crystallography Open Database and relaxing it with the learned potential PET-OMat"}, "ground_state": {"method": "r²SCAN", "program": "dft", "energy_above_hull_meV_per_atom": 0, "magnetic_order": "none"}, "notes_on_the_results": {"notes": ["The conductivity isn't settled, since at 600 K the calculated widths of its phonons are on average 16.6% of their frequencies, counting none as over 100%, and we trust this perturbation theory only up to 8%. The fitted force constants give no imaginary phonon.", "The solution itself came to 0.75 W/(m K), as a mean over directions. That and the figures below may be far off, and count as no values. In our tests, crystals that were too anharmonic mostly came out at 0.4 to 0.9 times their measured conductivities, but CuI at 4 times. The force constants were fitted to the forces in 90 randomly displaced supercells, with Born charges found by perturbation theory with r²SCAN.", "By direction, the solution came to 0.94 W/(m K) in the plane of a and b, and 0.37 along c.", "The heat capacity is 1.82 MJ/(m³ K). In displacements as large as classical thermal motion's, the cubic forces are 26% of the harmonic ones. The strongest bonds set that figure, which says little of a loosely held atom. Over all the modes, most of which carry little heat, the phonons' widths are on average 16.6% of their frequencies. Four-phonon collisions make 20% of the scattering of those that carry the heat.", "Half of the heat is carried by phonons below 102 cm⁻¹, and nine tenths below 372, in a spectrum that reaches 496 and whose widest gap runs from 198 to 252. Half is carried by free paths of over 1.3 nm, in modes that hold 6.7% of the heat capacity. Half is carried by phonons that are faster than 2.1 km/s, and half by those that live longer than 0.51 ps. These medians follow whichever modes still carry the heat, so more scattering can raise them. Those figures are of the mean over directions. In the worst one, half of the heat is carried by modes that hold 0.10% of the heat capacity, and the carriers' velocities have a median component that way of 2.0 km/s, and their lifetimes a median of 6.0 ps. In the best, those are 5.2%, 1.7 km/s and 0.45 ps.", "By frequency, in steps of 50 cm⁻¹ from zero, the shares of the heat are 33, 16, 6, 4, 0, 11, 18, 4 and 5%, with 3% above 450. By branch, counted from the lowest at each wavevector, the first 6 carry 11, 10, 12, 2, 2 and 1%, and the other 18 together 63%.", "These are the 8 modes with the largest shares of the heat on this mesh of 1,575 wavevectors, each with its number of equivalent wavevectors, its frequency, speed and lifetime, and their joint share: branch 3 at q = (0, 0, 1/7), ×2, 16 cm⁻¹, 3.3 km/s, 36 ps, 3.3%; branch 1 at q = (1/15, 0, 1/7), ×8, 13 cm⁻¹, 1.8 km/s, 25 ps, 2.5%; branch 3 at q = (1/15, 0, 0), ×4, 21 cm⁻¹, 3.8 km/s, 8.5 ps, 2.4%; branch 3 at q = (1/15, 0, 1/7), ×8, 27 cm⁻¹, 3.5 km/s, 4.8 ps, 1.9%; branch 1 at q = (1/15, 0, 0), ×4, 11 cm⁻¹, 2.1 km/s, 14 ps, 1.2%; branch 2 at q = (1/15, 1/15, 0), ×4, 17 cm⁻¹, 2.1 km/s, 17 ps, 1.2%; branch 21 at q = (1/15, 0, 1/7), ×8, 315 cm⁻¹, 12 km/s, 0.31 ps, 1.0%; branch 2 at q = (1/15, 0, 0), ×4, 12 cm⁻¹, 2.2 km/s, 9.9 ps, 0.9%. The modes nearest Γ also stand for the longer waves that the mesh misses, so their shares, and those of the lowest frequencies, depend on the mesh. The four-phonon rates are sampled at random, so the lifetime and share of a mode that is scattered mostly that way can be far off.", "It would be 25% higher without four-phonon scattering, the same with one isotope of each element, and 2% lower by relaxation times, which treat every collision as resisting the flow. Tunnelling between modes gives 23% of it, or 0.17 W/(m K), which is left out of the shares of the heat above. Our own correction for the longest sound waves, which phono3py's mesh samples poorly, gives 5% of the conductivity. In grains of 100 nm, whose walls scatter every phonon, it is 0.71 W/(m K), or 95% as much. That includes 0.17 W/(m K) of tunnelling, which was calculated again with the walls' scattering added to the modes' widths. Of the heat in those grains, tunnelling aside, half is carried below 117 cm⁻¹ and nine tenths below 385, and the lowest three branches carry 28%. With tunnelling, the conductivity within such a grain is 0.91 W/(m K) along a, 0.91 along b and 0.32 along c. Tunnelling isn't calculated again for the mean values without four-phonon scattering and with one isotope of each element, but is held at 0.17 W/(m K).", "By the fitted force constants, the lowest optical mode at Γ is 46 cm⁻¹, moving the atoms mostly perpendicular to c, with 60% of its kinetic energy on Ag and 36% on La; and the lowest mode of the waves that double the cell, at Z, is 31 cm⁻¹, moving the atoms mostly perpendicular to c, with 69% of its kinetic energy on La and 20% on Te. Under 40 cm⁻¹ the fit can be off by tens of cm⁻¹, and can hide a weak instability. A mode can be low because its atoms are heavy, so these shares needn't show which atom is held most loosely.", "At 600 K its phonons are strongly damped. Heat then also shifts their frequencies, which is left out, and can change the value by a third or more.", "A separate calculation of its harmonic spectrum, by frozen waves, found no imaginary mode at its own wavevectors."]}, "run_times": {"this_property": ["Drawing of randomly displaced supercells: 2 s on 4 vCPUs (Intel Xeon).", "r²SCAN single point, 72 runs: from 14 s (24 atoms, 2×2×2 k-mesh) to 40 s (40 atoms, 6 k-points) on 4 vCPUs (AMD EPYC), summing to 31 min.", "r²SCAN single point, 22 runs (40 atoms): from 9 s (2×2×2 k-mesh) to 22 s (8 k-points) on 16 vCPUs (AMD EPYC), summing to 4.8 min.", "r²SCAN DFPT permittivity and Born charges with their ground state (8 atoms, 100 k-points, further k-points of its own for the field's response): 22 s on 16 vCPUs (AMD EPYC).", "phono3py and FourPhonon, phonon Boltzmann transport with three-phonon scattering and randomly sampled four-phonon processes, after a fit of force constants to given forces (8 atoms, 1,575 three-phonon q-points): 3.5 min on 16 vCPUs (Intel Xeon).", "Together these used 4.4 vCPU-hours."]}}